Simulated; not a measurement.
{"formula": "Cs4NpBr7", "space_group": "C2/m", "property": "Mössbauer parameters", "of": {"nucleus": "237Np"}, "method": {"name": "r²SCAN", "program": "dft", "known_error": "In our tests its isomer shifts missed 6 measured ones by 6 mm/s on average, of a range of 92."}, "notes": ["The parameters are for atoms at rest. They are calculated with harder PAW data than usual. Velocities are for the γ ray of 59.54 keV. They are calculated without the U, on the structure and in the magnetic order that r²SCAN+U gave. The coupling is eQVzz, for the ground level's tabulated quadrupole moment Q of +3886 mb (Stone, IAEA, INDC(NDS)-0833, 2021).", "The isomer shift is against NpAl₂, from the density at the nucleus by a straight line that is fitted to the measured shifts of 6 sites. So few sites, of which only one is in a metal, make the known error itself unsure. The one of Np(VI) was missed by 16 mm/s when it was left out of the fit. We haven't compared this nucleus's calculated couplings with measured ones.", "Spin–orbit coupling is left out, which can move the gradients at and beside Np. In our tests it moved some heavy elements' by next to nothing, and Bi's in Bi₂Se₃ by over half.", "The gradients are those of the magnetic state, whose order, uneven filling of the orbitals or slight distortion can give a site a gradient or an asymmetry that the structure's symmetry forbids.", "The remaining notes are on the crystal's structure and ground state.", "The ground state's moments on neptunium are the spins alone, without the orbital moments that spin–orbit coupling brings. The real moments on neptunium, and their order, may be quite different, or they may vanish.", "With spin–orbit coupling a gap in r²SCAN+U is usually too narrow, so it needn't be nearer the real one than the gap without.", "r²SCAN+U can choose the wrong magnetic order, or give one to a crystal that really has none."], "caution": "The crystal's structure or ground state is in some doubt; see the notes after the results.", "structure": {"cell": {"a": 18.189, "b": 5.923, "c": 12.339, "beta": 124.29}, "sites": [["Cs", "4i", 0.2685, 0, 0.6564], ["Cs", "4i", 0.4245, 0, 0.2363], ["Np", "2a", 0, 0, 0], ["Br", "2b", 0, 0.5, 0], ["Br", "4i", 0.0766, 0, 0.2757], ["Br", "4i", 0.17, 0, 0.034], ["Br", "4i", 0.3612, 0, 0.459]], "relaxed_in": "r²SCAN+U (U = 1 eV on Np)", "starting_structure": "a calculated one from the Alexandria database"}, "values": {"sites": {"Np": {"isomer_shift_mm_per_s": 29, "quadrupole_coupling_mm_per_s": null}}}, "ground_state": {"method": "r²SCAN+U", "program": "dft", "energy_above_hull_meV_per_atom": 51, "magnetic_order": "ferromagnetic", "kind_of_order_is_decided_in_this_method": false}, "notes_on_the_results": {"notes": ["At Np the calculation gives a quadrupole coupling eQVzz of +54.69 mm/s, from Vzz = +27.9 along b (towards a neighbouring Br) and η = 0.59, with Vzz in 10²¹ V/m².", "No quadrupole coupling is given as a value, since the f shell may be partly filled, and this calculation can't be relied on for which of its orbitals are filled.", "No hyperfine field is given, since at Np it usually comes mostly from the 5f electrons' orbital moment, which needs spin–orbit coupling.", "The remaining notes are on the crystal's structure and ground state.", "The magnetic order is undecided, since the lowest states are too close to rank with confidence.", "The electrons with a U may settle in several states, and this is the lowest that a search found in this cell."]}, "run_times": {"this_property": ["r²SCAN single point (12 atoms, 24 k-points, spin-polarised): 57 s on 4 vCPUs (Intel Xeon).", "r²SCAN single point (12 atoms, 81 k-points, spin-polarised): 47 s on 16 vCPUs (Intel Xeon).", "r²SCAN single point with electric field gradients (12 atoms, 81 k-points, spin-polarised, 800 eV cutoff): 3.4 min on 16 vCPUs (Intel Xeon).", "Together these used 70 vCPU-minutes."]}}